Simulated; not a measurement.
{"formula": "La4GeN2", "space_group": "Cmcm", "property": "electric field gradients and quadrupole couplings", "method": {"name": "r²SCAN", "program": "dft", "known_error": "In our tests on 74 crystals, 83 quadrupole couplings of various elements lay typically 10% from the measured ones, and within 25% four times in five, though small ones can be far off."}, "notes": ["The gradients are for atoms at rest. Vzz is the tensor's principal value of largest size. A coupling is the size of eQVzz/h, for the isotope's tabulated quadrupole moment Q (Stone, IAEA, INDC(NDS)-0833, 2021). A site's number counts its element's sites in the structure's order.", "At La1, La2, La3 and Ge, a coarser mesh of k-points may change the gradient by up to a quarter, or by 0.04 × 10²¹ V/m² where it is small."], "values": {"sites": {"La1": {"Vzz_1e21_V_per_m2": 8.31, "asymmetry": 0.61, "isotope": "139La", "quadrupole_coupling_size_MHz": 41.4, "highest_NQR_line_MHz": 8.51}, "La2": {"Vzz_1e21_V_per_m2": -20.3, "asymmetry": 0.02, "isotope": "139La", "quadrupole_coupling_size_MHz": 101, "highest_NQR_line_MHz": 21.6}, "La3": {"Vzz_1e21_V_per_m2": 19.1, "asymmetry": 0.18, "isotope": "139La", "quadrupole_coupling_size_MHz": 95.0, "highest_NQR_line_MHz": 20.3}, "Ge": {"Vzz_1e21_V_per_m2": 4.28, "asymmetry": 0.73, "isotope": "73Ge", "quadrupole_coupling_size_MHz": 20.3, "highest_NQR_line_MHz": 3.23}, "N": {"Vzz_1e21_V_per_m2": -1.36, "asymmetry": 0.02, "Vzz_axis": "towards a neighbouring La", "isotope": "14N", "quadrupole_coupling_size_MHz": 0.671, "highest_NQR_line_MHz": 0.506}}}, "structure": {"cell": {"a": 4.045, "b": 12.561, "c": 12.793}, "sites": [["La", "4a", 0, 0, 0], ["La", "4c", 0, 0.4227, 0.25], ["La", "8f", 0, 0.2691, 0.6095], ["Ge", "4c", 0, 0.0965, 0.25], ["N", "8f", 0, 0.3588, 0.0543]], "relaxed_in": "r²SCAN", "starting_structure": "a calculated one from the Alexandria database"}, "ground_state": {"method": "r²SCAN", "program": "dft", "energy_above_hull_meV_per_atom": 66, "magnetic_order": "none"}, "notes_on_the_results": {"notes": ["Among the atoms of N, Vzz lies along 2 different directions.", "By Löwdin's projections, N's p orbital along the axis of Vzz holds 1.37 electrons, and the two across it 1.36 each on average. These counts move charge from anions to cations, so they compare only between sites with like neighbours, and to about 0.03 electron. In our tests an imbalance of under 0.2 electron followed the gradient poorly."]}, "run_times": {"this_property": ["r²SCAN single point with electric field gradients, 2 runs (14 atoms): 13 s (288 k-points) and 19 s (640 k-points) on 16 vCPUs (AMD EPYC).", "r²SCAN single point (14 atoms, 288 k-points): 18 s on 16 vCPUs (AMD EPYC).", "Together these used 13 vCPU-minutes."]}}